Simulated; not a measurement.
{"formula": "La3MgO", "space_group": "Pmmm", "property": "electric field gradients and quadrupole couplings", "method": {"name": "r²SCAN+rVV10", "program": "dft", "known_error": "In our tests on 74 crystals, 83 quadrupole couplings of various elements lay typically 10% from the measured ones, and within 25% four times in five, though small ones can be far off."}, "notes": ["The gradients are for atoms at rest. Vzz is the tensor's principal value of largest size. A coupling is the size of eQVzz/h, for the isotope's tabulated quadrupole moment Q (Stone, IAEA, INDC(NDS)-0833, 2021). A site's number counts its element's sites in the structure's order."], "caution": "Some of these results are doubtful; see the notes after them.", "values": {"sites": {"La1": {"Vzz_1e21_V_per_m2": -21.1, "asymmetry": 0.49, "Vzz_axis": "along b (towards a neighbouring O)", "isotope": "139La", "quadrupole_coupling_size_MHz": 105, "highest_NQR_line_MHz": 22.0}, "La2": {"Vzz_1e21_V_per_m2": -11.0, "asymmetry": 0.81, "Vzz_axis": "along a", "isotope": "139La", "quadrupole_coupling_size_MHz": 54.8, "highest_NQR_line_MHz": 10.9}, "Mg": {"Vzz_1e21_V_per_m2": 1.37, "asymmetry": 0.57, "isotope": "25Mg", "quadrupole_coupling_size_MHz": 6.59, "highest_NQR_line_MHz": 1.87}, "O": {"Vzz_1e21_V_per_m2": -2.34, "asymmetry": 0.3, "isotope": "17O", "quadrupole_coupling_size_MHz": 1.45, "highest_NQR_line_MHz": 0.427}}}, "structure": {"cell": {"a": 3.737, "b": 5.016, "c": 7.22}, "sites": [["La", "1a", 0, 0, 0], ["La", "2t", 0.5, 0.5, 0.2458], ["Mg", "1c", 0, 0, 0.5], ["O", "1e", 0, 0.5, 0]], "relaxed_in": "r²SCAN+rVV10", "starting_structure": "a calculated one from the Alexandria database"}, "ground_state": {"method": "r²SCAN+rVV10", "program": "dft", "energy_above_hull_meV_per_atom": 96, "magnetic_order": "none"}, "notes_on_the_results": {"notes": ["At Mg and O, a coarser mesh of k-points may change the gradient by up to a quarter, or by 0.04 × 10²¹ V/m² where it is small.", "Where the asymmetry is near 1, Vzz's sign and axis say little.", "The remaining notes are on the crystal's structure and ground state.", "The crystal lies 96 meV per atom above another structure of this formula, one from Alexandria in space group Pm-3m."]}, "run_times": {"this_property": ["r²SCAN+rVV10 single point with electric field gradients, 2 runs (5 atoms): 8 s (1,296 k-points) and 15 s (2,880 k-points) on 16 vCPUs (AMD EPYC)."]}}